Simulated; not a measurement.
{"guest": "F", "face": "tetragonal WSi₂(112)", "about": "F in place of W, from the face inwards. That bears on whether it gathers at the face of a growing film of WSi2, or is buried in it. The face was cut from the crystal with a = 3.23, c = 7.86 Å, with Si outermost. Its outer atoms shift off their symmetric places, in patterns that lie within 0.02 eV a cell of one another.", "method": "Plane-wave PAW DFT in VASP 6.6.1, with its usual datasets at 450 eV. rev-vdW-DF2 made the structures, from the proposals of the learned potential PET-MAD. RPBE, BEEF-vdW and r²SCAN+rVV10 are single points on those, with all lengths scaled to each one's own lattice. The face is an ideal one, in a small cell with no other defect, and energies are electronic unless they say otherwise. The slab is W20Si48, 10.4 Å thick with its lowest 20 atoms held, in a cell of 0.83 nm² by 24 Å. Its k-mesh is 3×2 shifted for structures and 4×4 shifted for energies, which are extrapolated from a Gaussian smearing of 0.2 eV, and have a dipole correction. The slab's runs have no spin, and each state was tested for a magnet from one start in rev-vdW-DF2. Against rev-vdW-DF2's, lengths are +0.5% in RPBE, +0.0% in BEEF-vdW, -0.6% in r²SCAN+rVV10. The guest is counted from HF less ½ H2, in the gas, and the atom that it replaces from solid W, which needn't be in equilibrium with this compound.", "search": "One W atom was replaced in each of 3 of its planes. At each site, PET-MAD relaxed 32 starts up to 1.5 Å off the site, and DFT the lowest one or two that stayed within 2.4 Å of it and left the other atoms on theirs. Any structure in which whole planes of the film had slid was set aside, even if lower, since these values are for the unfaulted film. The guest may be lower between the atoms, on top of the face, or where a neighbour has filled the site, none of which is sought here, and nor is any barrier.", "known_errors": ["Our check against measurements, mostly quoted ones, had only lone atoms in pure metals, with no halogen and only two on a lattice site. It added the interstitials' zero-point energies. For the deepest H's energy against the enthalpy of solution in the bulk, in 14 cases (H), rev-vdW-DF2 was off by a mean 0.11 eV (24% of their mean size), and by 21% in the changes between them, which met our mark. The first figure is 42% in RPBE, 52% in BEEF-vdW and 23% in r²SCAN+rVV10. For the face's state against the deepest, beside the enthalpy of segregation, in 15 cases (C, S, Si and H), rev-vdW-DF2 was off by a mean 0.29 eV (23% of their mean size), and by 56% in the changes between them, which missed our mark. The first figure is 25% in RPBE, 25% in BEEF-vdW and 30% in r²SCAN+rVV10. Those on a lattice site were off by 0.70 eV (50%) and 0.75 eV (79%), against measurements that we had marked beforehand as weak.", "In random samples, the differences between a case's states and tops moved by a mean 0.01 eV (1% of their mean size) and at most 0.10 eV, in 174 cases, with two more k-points each way in rev-vdW-DF2. Lone atoms' formation energies then moved by a mean 0.01 eV (1% of their mean size) and at most 0.14 eV, in 171 cases. The Bader charges' grid wasn't tested.", "Our DFT code, a second code with its own datasets, differed on the energies between states and tops by a mean 0.02 eV (1% of their mean size) and at most 0.14 eV, in 122 cases, and in r²SCAN+rVV10 by a mean 0.02 eV (1% of their mean size) and at most 0.15 eV, in 122 cases. It didn't repeat the formation energies.", "On lattice sites, a larger slab moved those differences in rev-vdW-DF2 by a mean 0.11 eV (13% of their mean size) and at most 0.53 eV, in 18 cases, and the formation energies by a mean 0.09 eV (5% of their mean size) and at most 0.59 eV, in 20 cases.", "Between the atoms, a larger slab moved those differences in rev-vdW-DF2 by a mean 0.08 eV (4% of their mean size) and at most 0.37 eV, in 9 cases, and the formation energies by a mean 0.05 eV (4% of their mean size) and at most 0.20 eV, in 9 cases.", "With three times the starts, on the same potential, 1 of 119 states and 1 of 15 tops were new or over 0.05 eV lower."], "sites": [{"site_under_the_outermost_atoms_Å": 1.2, "outcome": "No minimum was found with the guest on that site. DFT's starts ended 3 with the guest over 2.4 Å from the site and 1 with one of the film's atoms moved by over 1.5 Å."}, {"site_under_the_outermost_atoms_Å": 3.1, "the_guest_lies": "beside or over the vacancy, rather than in it", "formation_energy_eV": {"rev-vdW-DF2": 2.88, "RPBE": 3.35, "BEEF-vdW": 3.27, "r²SCAN+rVV10": 3.11, "range": "0.47 eV, 15% of their mean size", "signs": "agree"}, "energy_over_that_at_5.1_Å_eV": {"rev-vdW-DF2": -0.68, "RPBE": -0.68, "BEEF-vdW": -0.71, "r²SCAN+rVV10": -0.75, "range": "0.07 eV, 10% of their mean size", "signs": "agree"}, "in_rev-vdW-DF2": {"move_off_the_site_Å": 1.25, "height_over_the_clean_face's_outermost_atoms_Å": -2.65, "nearest_neighbours_Å": {"Si": [1.82, 2.17]}, "bader_charge_e": -0.95, "largest_move_of_a_film_atom_Å": 0.33, "it_and_its_neighbours_Å": "F 0.00 0.00 -2.65; Si 0.00 -1.22 -1.31; Si 0.00 -1.12 -4.52"}}, {"site_under_the_outermost_atoms_Å": 5.1, "the_guest_lies": "beside or over the vacancy, rather than in it", "formation_energy_eV": {"rev-vdW-DF2": 3.56, "RPBE": 4.03, "BEEF-vdW": 3.98, "r²SCAN+rVV10": 3.86, "range": "0.47 eV, 12% of their mean size", "signs": "agree"}, "in_rev-vdW-DF2": {"move_off_the_site_Å": 1.13, "height_over_the_clean_face's_outermost_atoms_Å": -5.62, "nearest_neighbours_Å": {"Si": [1.73]}, "bader_charge_e": -0.95, "largest_move_of_a_film_atom_Å": 0.23, "it_and_its_neighbours_Å": "F 0.00 0.00 -5.62; Si 0.00 1.46 -6.54"}}], "run_times": ["rev-vdW-DF2 single points on a crystal at several volumes in VASP, 2 runs (1 to 3 atoms): 327 to 403 s each on 16 vCPUs (AMD EPYC, Intel Xeon).", "RPBE single points on a crystal at several volumes in VASP, 2 runs (1 to 3 atoms): 21 to 76 s each on 16 vCPUs (AMD EPYC, Intel Xeon).", "BEEF-vdW single points on a crystal at several volumes in VASP, 2 runs (1 to 3 atoms): 228 to 552 s each on 16 vCPUs (AMD EPYC, Intel Xeon).", "r²SCAN+rVV10 single points on a crystal at several volumes in VASP, 2 runs (1 to 3 atoms): 94 to 250 s each on 16 vCPUs (AMD EPYC).", "a search with the learned potential PET-MAD, 4 runs (68 atoms): 88 to 162 s each on 16 vCPUs (AMD EPYC, Intel Xeon).", "rev-vdW-DF2 relaxation of a slab in VASP, with the learned potential PET-MAD choosing the steps, 10 runs (68 atoms): 474 to 3,294 s each on 16 vCPUs (AMD EPYC, Intel Xeon).", "rev-vdW-DF2 single point on a slab in VASP, with Bader's charges by critic2, 5 runs (68 atoms): 570 to 864 s each on 16 vCPUs (AMD EPYC).", "RPBE, BEEF-vdW and r²SCAN+rVV10 single points on a slab in VASP, 3 runs (68 atoms): 2,352 to 3,427 s each on 16 vCPUs (AMD EPYC, Intel Xeon).", "rev-vdW-DF2 test for spin in VASP, 3 runs (68 atoms): 1,015 to 1,695 s each on 16 vCPUs (AMD EPYC, Intel Xeon).", "rev-vdW-DF2 relaxation of a molecule, and its single points in four functionals, in VASP, 2 runs (2 atoms): 132 to 278 s each on 16 vCPUs (AMD EPYC, Intel Xeon)."]}